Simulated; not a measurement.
{"formula": "KZn(BH4)3", "space_group": "R3", "property": "Raman spectrum", "method": {"name": "harmonic modes at Γ, from force constants, Born charges and Raman tensors by perturbation theory in r²SCAN, with Placzek's formula for a powder's areas at 532 nm and 300 K, off resonance", "program": "The DFT code, with our own scripts for the modes, their symmetries and their areas", "known_error": "In our tests on 40 insulators, half of 110 measured Raman lines were met within 1.4%, and nine in ten within 7%; the line of largest area was the one that is measured strongest in 8 of 10 crystals (whose spectra we took from memory), and no efficiency was set against a measured one."}, "notes": ["Strongest means of largest area. Widths aren't calculated, and a narrow line may stand taller.", "Only a few kinds of bond are examined in naming a mode's motion, so it may also stretch others.", "Polar modes are given at their transverse frequencies, with only the Raman area that is scattered within about 15 cm⁻¹ of those. Their longitudinal and oblique waves scatter at other frequencies, and are left out of the lines, the total and the shares.", "Stability away from Γ wasn't calculated.", "The remaining notes are on the crystal's structure and ground state.", "The gap in r²SCAN is typically 20 to 30% too narrow, by our tests."], "caution": "Some of these results are doubtful; see the notes after them.", "structure": {"cell": {"a": 7.549, "c": 11.835}, "sites": [["K", "3a", 0, 0, -0.0112], ["Zn", "3a", 0, 0, 0.4935], ["B", "9b", 0.0306, 0.3882, 0.1545], ["H", "9b", 0.047, 0.2242, 0.576], ["H", "9b", 0.1171, 0.4401, 0.8441], ["H", "9b", 0.1519, 0.4469, 0.0731], ["H", "9b", 0.1882, 0.4432, 0.4609]], "relaxed_in": "r²SCAN", "starting_structure": "a measured one from the Crystallography Open Database"}, "values": {"lines_allowed_by_symmetry": 32, "strongest_line_cm-1": 2493, "strongest_line_percent_of_area": 25, "strongest_line_efficiency_1e-9_per_cm_per_sr": 150, "total_efficiency_1e-9_per_cm_per_sr": 620, "lines": [{"frequency_cm-1": 65, "symmetry": "A", "area_percent_of_strongest": "<1", "kinetic_energy_and_motion": "B 65%, H 34%; shifts BH₄ groups"}, {"frequency_cm-1": 71, "symmetry": "E", "area_percent_of_strongest": 11, "kinetic_energy_and_motion": "K 66%, B 17%"}, {"frequency_cm-1": 81, "symmetry": "A", "area_percent_of_strongest": "<1", "kinetic_energy_and_motion": "K 54%, Zn 41%"}, {"frequency_cm-1": 120, "symmetry": "E", "area_percent_of_strongest": 22, "kinetic_energy_and_motion": "B 39%, H 35%, Zn 21%"}, {"frequency_cm-1": 167, "symmetry": "A", "area_percent_of_strongest": 7, "kinetic_energy_and_motion": "B 54%, K 17%, H 16%; shifts BH₄ groups"}, {"frequency_cm-1": 169, "symmetry": "E", "area_percent_of_strongest": 34, "kinetic_energy_and_motion": "B 69%, H 29%; shifts BH₄ groups"}, {"frequency_cm-1": 214, "symmetry": "A", "area_percent_of_strongest": 1, "kinetic_energy_and_motion": "H 94%; turns BH₄ groups"}, {"frequency_cm-1": 261, "symmetry": "A", "area_percent_of_strongest": 1, "kinetic_energy_and_motion": "H 95%; turns BH₄ groups"}, {"frequency_cm-1": 282, "symmetry": "E", "area_percent_of_strongest": 4, "kinetic_energy_and_motion": "H 94%; turns BH₄ groups"}, {"frequency_cm-1": 314, "symmetry": "E", "area_percent_of_strongest": 11, "kinetic_energy_and_motion": "H 72%; turns BH₄ groups"}, {"frequency_cm-1": 416, "symmetry": "E", "area_percent_of_strongest": 7, "kinetic_energy_and_motion": "B 55%, H 32%; shifts BH₄ groups"}, {"frequency_cm-1": 433, "symmetry": "A", "area_percent_of_strongest": 26, "kinetic_energy_and_motion": "B 77%, H 23%; shifts BH₄ groups"}, {"frequency_cm-1": 575, "symmetry": "E", "area_percent_of_strongest": 2, "kinetic_energy_and_motion": "H 92%; turns BH₄ groups"}, {"frequency_cm-1": 666, "symmetry": "A", "area_percent_of_strongest": "<1", "kinetic_energy_and_motion": "H 95%; turns BH₄ groups"}, {"frequency_cm-1": 969, "symmetry": "A", "area_percent_of_strongest": "<1", "kinetic_energy_and_motion": "H 83%, B 17%; bends BH₄ groups"}, {"frequency_cm-1": 969, "symmetry": "E", "area_percent_of_strongest": 10, "kinetic_energy_and_motion": "H 83%, B 17%; bends BH₄ groups"}, {"frequency_cm-1": 1125, "symmetry": "E", "area_percent_of_strongest": "<1", "kinetic_energy_and_motion": "H 86%; bends BH₄ groups"}, {"frequency_cm-1": 1134, "symmetry": "A", "area_percent_of_strongest": "<1", "kinetic_energy_and_motion": "H 88%; bends BH₄ groups"}, {"frequency_cm-1": 1194, "symmetry": "E", "area_percent_of_strongest": 4, "kinetic_energy_and_motion": "H 98%; bends BH₄ groups"}, {"frequency_cm-1": 1195, "symmetry": "A", "area_percent_of_strongest": 3, "kinetic_energy_and_motion": "H 99%; bends BH₄ groups"}, {"frequency_cm-1": 1235, "symmetry": "E", "area_percent_of_strongest": 2, "kinetic_energy_and_motion": "H 93%; bends BH₄ groups"}, {"frequency_cm-1": 1252, "symmetry": "A", "area_percent_of_strongest": "<1", "kinetic_energy_and_motion": "H 92%; bends BH₄ groups"}, {"frequency_cm-1": 1418, "symmetry": "E", "area_percent_of_strongest": 3, "kinetic_energy_and_motion": "H 97%; bends BH₄ groups"}, {"frequency_cm-1": 1443, "symmetry": "A", "area_percent_of_strongest": 11, "kinetic_energy_and_motion": "H 98%; bends BH₄ groups"}, {"frequency_cm-1": 2172, "symmetry": "E", "area_percent_of_strongest": 4, "kinetic_energy_and_motion": "H 95%; stretches B–H"}, {"frequency_cm-1": 2208, "symmetry": "A", "area_percent_of_strongest": 67, "kinetic_energy_and_motion": "H 97%; stretches B–H"}, {"frequency_cm-1": 2217, "symmetry": "E", "area_percent_of_strongest": 5, "kinetic_energy_and_motion": "H 92%; stretches B–H antisymmetrically"}, {"frequency_cm-1": 2267, "symmetry": "A", "area_percent_of_strongest": 6, "kinetic_energy_and_motion": "H 91%; stretches B–H antisymmetrically"}, {"frequency_cm-1": 2485, "symmetry": "E", "area_percent_of_strongest": 5, "kinetic_energy_and_motion": "H 95%; stretches B–H"}, {"frequency_cm-1": 2493, "symmetry": "A", "area_percent_of_strongest": 100, "kinetic_energy_and_motion": "H 95%; stretches B–H"}, {"frequency_cm-1": 2551, "symmetry": "E", "area_percent_of_strongest": 43, "kinetic_energy_and_motion": "H 89%; stretches B–H antisymmetrically"}, {"frequency_cm-1": 2562, "symmetry": "A", "area_percent_of_strongest": 6, "kinetic_energy_and_motion": "H 89%; stretches B–H antisymmetrically"}], "optical_modes_by_where_symmetry_allows_them": {"Raman and infrared": "16A + 16E"}, "mean_electronic_permittivity": 2.25}, "ground_state": {"method": "r²SCAN", "program": "dft", "energy_above_hull_meV_per_atom": 16, "magnetic_order": "none"}, "notes_on_the_results": {"notes": ["The line at 2208 cm⁻¹ is 67% as strong as the strongest, so the calculation's error could make them change places.", "In the vibration at 2493 cm⁻¹, with the largest move of an atom taken as 0.1 Å, the first-order changes of length include −0.01 to +0.11 Å for B–H (1.20 to 1.25 Å long, and changing most at 1.21).", "For the three strongest lines, the sites with at least 15% of the kinetic energy are: H2 (68%) and H4 (26%) in the A line at 2493 cm⁻¹; H1 (75%) and H3 (21%) in the A line at 2208 cm⁻¹; H4 (64%) and H2 (25%) in the E line at 2551 cm⁻¹. An element's sites are numbered in the structure's order.", "The remaining notes are on the crystal's structure and ground state.", "Its volume ends 6% larger and its cell's c ends 8% longer than in the measured structure from which it began, which is beyond the usual error."]}, "run_times": {"this_property": ["r²SCAN DFPT Γ-point phonons, permittivity and Born charges with their ground state (17 atoms, 50 k-points, further k-points of its own for the field's response): 14 s on 16 vCPUs (AMD EPYC).", "r²SCAN DFPT Raman tensors and χ⁽²⁾ with their ground state (17 atoms, 3×3×3 k-mesh, 4×4×4 k-mesh for the density and further k-points of its own for the field's response): 19 s on 16 vCPUs (AMD EPYC).", "Together these used 8.8 vCPU-minutes."]}}